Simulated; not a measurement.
{"series": "the step X–H → bare X + H on a nearby anion (X is the site's own atom), at the dangling bonds in a stack of Al₂O₃ on Si(001)", "what_changes": "the site", "about": "These values are gathered from the members' own records, and the series may have further members that aren't given here. A pair of members is compared in the methods that have both. The methods disagree on it if two put it in opposite orders, each by more than any stated margin, and it's otherwise too close to tell if one is within that margin. Signs are counted likewise. A percentage is null where the mean size is within the margin. Agreement between methods doesn't show that they're right.", "quantities": [{"quantity": "the barrier from the start, in eV", "methods_and_checks": ["Plane-wave PAW DFT, with waves that fade out about a cutoff of 510 eV and end at 561, the one k-point (¼, ¼, ¼) and 0.01 eV of Gaussian smearing. A learned potential proposed each route, and r²SCAN and HSE06 each relaxed its ends and its elastic band, unless a member's note says otherwise. The other hybrids are single points on HSE06's path, and the other functionals on r²SCAN's. Each member has its own lowest route, so the partner atoms can differ, as well as what the series changes. A route has a start and an end. Each is this route's own local minimum, with the reactants or the products side by side, and their lowest form can lie well under it. Against 10 measured activation energies of H₂'s reaction with dangling bonds and of the H's loss, with zero-point terms, HSE06 was 0.35 eV off on average (16% of their size). That missed our marks, but beat predicting no change between like cases. The others' mean misses were: HISS 0.36 eV (17%), r²SCAN 0.39 eV (18%). At the Si and Ge of a channel, its barriers counted from H₂ in the gas were on average 0.33 eV too low (21%), and its energies to free an H atom 0.48 eV too high (18%). Some of the measured barriers count from H₂ dissolved in the oxide, which could move that first error by 0.1 eV (6%) either way. Those are all in Si, SiGe, SiC or SiO₂, and no other material's, passivant's or step's energy was checked. On Al₂O₃ on Si(001): The disorder of so small a cell leaves a built-in field of about 0.7 V/nm in the film, in HSE06, which shifts its levels with depth."], "members": [{"member": "a dangling bond on Si, backed by three Si, at H108, 0.9 Å into the Si from interface 1, the upper (001) face of Si under Al₂O₃", "note": "In HSE06 Si97 doesn't end bare, but bonded to Al127 too.", "HSE06": 0.68, "HISS": 0.85, "r²SCAN": 0.68, "RPBE": 0.57}, {"member": "a dangling bond on Si, backed by three Si, at H126, 0.5 Å into the Si from interface 2, the lower (001) face of Si under Al₂O₃", "HSE06": 1.91, "HISS": 2.17, "r²SCAN": 1.83, "RPBE": 1.63}, {"member": "a dangling bond on Si, backed by two Si and one O, at H114, 0.6 Å into the Si from interface 1, the upper (001) face of Si under Al₂O₃", "note": "In r²SCAN another route's end, with the products placed otherwise, lies 0.84 eV under this one's, so the barrier from there is that much higher.", "HSE06": 1.97, "HISS": 2.19, "r²SCAN": 1.92, "RPBE": 1.77}, {"member": "a dangling bond on Si, backed by two Si and one O, at H120, 0.6 Å into the Si from interface 2, the lower (001) face of Si under Al₂O₃", "note": "The two paths differ in whether O227–Al253 changes, so some of the functionals' spread may come from that.", "HSE06": 2.14, "HISS": 2.41, "r²SCAN": 2.08, "RPBE": 1.85}], "agreement": {"margin": 0.05, "all methods": {"on_each_member's_sign": {"agree": 4, "disagree": 0}, "on_each_pair's_order": {"agree": 5, "disagree": 0, "too_close_to_tell": 1}}, "HISS against HSE06": {"on_each_member's_sign": {"agree": 4, "disagree": 0}, "on_each_pair's_order": {"agree": 5, "disagree": 0, "too_close_to_tell": 1}, "mean_difference": 0.23, "mean_absolute_difference_as_percent_of_the_mean_size": 13.7, "mean_absolute_difference_in_changes_between_members_as_percent_of_their_mean_size": 7.7}, "r²SCAN against HSE06": {"on_each_member's_sign": {"agree": 4, "disagree": 0}, "on_each_pair's_order": {"agree": 6, "disagree": 0}, "mean_difference": -0.0475, "mean_absolute_difference_as_percent_of_the_mean_size": 2.8, "mean_absolute_difference_in_changes_between_members_as_percent_of_their_mean_size": 5.6}, "RPBE against HSE06": {"on_each_member's_sign": {"agree": 4, "disagree": 0}, "on_each_pair's_order": {"agree": 6, "disagree": 0}, "mean_difference": -0.22, "mean_absolute_difference_as_percent_of_the_mean_size": 13.1, "mean_absolute_difference_in_changes_between_members_as_percent_of_their_mean_size": 14.0}}}, {"quantity": "the reverse barrier, in eV", "methods_and_checks": ["Plane-wave PAW DFT, with waves that fade out about a cutoff of 510 eV and end at 561, the one k-point (¼, ¼, ¼) and 0.01 eV of Gaussian smearing. A learned potential proposed each route, and r²SCAN and HSE06 each relaxed its ends and its elastic band, unless a member's note says otherwise. The other hybrids are single points on HSE06's path, and the other functionals on r²SCAN's. Each member has its own lowest route, so the partner atoms can differ, as well as what the series changes. A route has a start and an end. Each is this route's own local minimum, with the reactants or the products side by side, and their lowest form can lie well under it. Against 10 measured activation energies of H₂'s reaction with dangling bonds and of the H's loss, with zero-point terms, HSE06 was 0.35 eV off on average (16% of their size). That missed our marks, but beat predicting no change between like cases. The others' mean misses were: HISS 0.36 eV (17%), r²SCAN 0.39 eV (18%). At the Si and Ge of a channel, its barriers counted from H₂ in the gas were on average 0.33 eV too low (21%), and its energies to free an H atom 0.48 eV too high (18%). Some of the measured barriers count from H₂ dissolved in the oxide, which could move that first error by 0.1 eV (6%) either way. Those are all in Si, SiGe, SiC or SiO₂, and no other material's, passivant's or step's energy was checked. On Al₂O₃ on Si(001): The disorder of so small a cell leaves a built-in field of about 0.7 V/nm in the film, in HSE06, which shifts its levels with depth."], "members": [{"member": "a dangling bond on Si, backed by three Si, at H108, 0.9 Å into the Si from interface 1, the upper (001) face of Si under Al₂O₃", "note": "In HSE06 Si97 doesn't end bare, but bonded to Al127 too.", "HSE06": 0.7, "HISS": 0.78, "r²SCAN": 0.57, "RPBE": 0.53}, {"member": "a dangling bond on Si, backed by three Si, at H126, 0.5 Å into the Si from interface 2, the lower (001) face of Si under Al₂O₃", "HSE06": 0.85, "HISS": 0.93, "r²SCAN": 0.76, "RPBE": 0.71}, {"member": "a dangling bond on Si, backed by two Si and one O, at H114, 0.6 Å into the Si from interface 1, the upper (001) face of Si under Al₂O₃", "note": "In r²SCAN another route's end, with the products placed otherwise, lies 0.84 eV under this one's, so the barrier from there is that much higher.", "HSE06": 0.25, "HISS": 0.26, "r²SCAN": 0.17, "RPBE": 0.24}, {"member": "a dangling bond on Si, backed by two Si and one O, at H120, 0.6 Å into the Si from interface 2, the lower (001) face of Si under Al₂O₃", "note": "The two paths differ in whether O227–Al253 changes, so some of the functionals' spread may come from that.", "HSE06": 0.38, "HISS": 0.44, "r²SCAN": 0.3, "RPBE": 0.31}], "agreement": {"margin": 0.05, "all methods": {"on_each_member's_sign": {"agree": 4, "disagree": 0}, "on_each_pair's_order": {"agree": 6, "disagree": 0}}, "HISS against HSE06": {"on_each_member's_sign": {"agree": 4, "disagree": 0}, "on_each_pair's_order": {"agree": 6, "disagree": 0}, "mean_difference": 0.0575, "mean_absolute_difference_as_percent_of_the_mean_size": 10.6, "mean_absolute_difference_in_changes_between_members_as_percent_of_their_mean_size": 10.8}, "r²SCAN against HSE06": {"on_each_member's_sign": {"agree": 4, "disagree": 0}, "on_each_pair's_order": {"agree": 6, "disagree": 0}, "mean_difference": -0.095, "mean_absolute_difference_as_percent_of_the_mean_size": 17.4, "mean_absolute_difference_in_changes_between_members_as_percent_of_their_mean_size": 7.5}, "RPBE against HSE06": {"on_each_member's_sign": {"agree": 4, "disagree": 0}, "on_each_pair's_order": {"agree": 6, "disagree": 0}, "mean_difference": -0.0975, "mean_absolute_difference_as_percent_of_the_mean_size": 17.9, "mean_absolute_difference_in_changes_between_members_as_percent_of_their_mean_size": 25.9}}}, {"quantity": "the reaction energy, in eV", "methods_and_checks": ["Plane-wave PAW DFT, with waves that fade out about a cutoff of 510 eV and end at 561, the one k-point (¼, ¼, ¼) and 0.01 eV of Gaussian smearing. A learned potential proposed each route, and r²SCAN and HSE06 each relaxed its ends and its elastic band, unless a member's note says otherwise. The other hybrids are single points on HSE06's path, and the other functionals on r²SCAN's. Each member has its own lowest route, so the partner atoms can differ, as well as what the series changes. A route has a start and an end. Each is this route's own local minimum, with the reactants or the products side by side, and their lowest form can lie well under it. Against 10 measured activation energies of H₂'s reaction with dangling bonds and of the H's loss, with zero-point terms, HSE06 was 0.35 eV off on average (16% of their size). That missed our marks, but beat predicting no change between like cases. The others' mean misses were: HISS 0.36 eV (17%), r²SCAN 0.39 eV (18%). At the Si and Ge of a channel, its barriers counted from H₂ in the gas were on average 0.33 eV too low (21%), and its energies to free an H atom 0.48 eV too high (18%). Some of the measured barriers count from H₂ dissolved in the oxide, which could move that first error by 0.1 eV (6%) either way. Those are all in Si, SiGe, SiC or SiO₂, and no other material's, passivant's or step's energy was checked. On Al₂O₃ on Si(001): The disorder of so small a cell leaves a built-in field of about 0.7 V/nm in the film, in HSE06, which shifts its levels with depth."], "members": [{"member": "a dangling bond on Si, backed by three Si, at H108, 0.9 Å into the Si from interface 1, the upper (001) face of Si under Al₂O₃", "note": "In HSE06 Si97 doesn't end bare, but bonded to Al127 too.", "HSE06": -0.02, "HISS": 0.07, "r²SCAN": 0.11, "RPBE": 0.04}, {"member": "a dangling bond on Si, backed by three Si, at H126, 0.5 Å into the Si from interface 2, the lower (001) face of Si under Al₂O₃", "HSE06": 1.06, "HISS": 1.24, "r²SCAN": 1.07, "RPBE": 0.92}, {"member": "a dangling bond on Si, backed by two Si and one O, at H114, 0.6 Å into the Si from interface 1, the upper (001) face of Si under Al₂O₃", "note": "In r²SCAN another route's end, with the products placed otherwise, lies 0.84 eV under this one's, so the barrier from there is that much higher.", "HSE06": 1.72, "HISS": 1.93, "r²SCAN": 1.75, "RPBE": 1.53}, {"member": "a dangling bond on Si, backed by two Si and one O, at H120, 0.6 Å into the Si from interface 2, the lower (001) face of Si under Al₂O₃", "note": "The two paths differ in whether O227–Al253 changes, so some of the functionals' spread may come from that.", "HSE06": 1.76, "HISS": 1.97, "r²SCAN": 1.78, "RPBE": 1.54}], "agreement": {"margin": 0.05, "all methods": {"on_each_member's_sign": {"agree": 3, "disagree": 0, "too_close_to_tell": 1}, "on_each_pair's_order": {"agree": 5, "disagree": 0, "too_close_to_tell": 1}}, "HISS against HSE06": {"on_each_member's_sign": {"agree": 3, "disagree": 0, "too_close_to_tell": 1}, "on_each_pair's_order": {"agree": 5, "disagree": 0, "too_close_to_tell": 1}, "mean_difference": 0.172, "mean_absolute_difference_as_percent_of_the_mean_size": 15.1, "mean_absolute_difference_in_changes_between_members_as_percent_of_their_mean_size": 6.5}, "r²SCAN against HSE06": {"on_each_member's_sign": {"agree": 3, "disagree": 0, "too_close_to_tell": 1}, "on_each_pair's_order": {"agree": 5, "disagree": 0, "too_close_to_tell": 1}, "mean_difference": 0.0475, "mean_absolute_difference_as_percent_of_the_mean_size": 4.2, "mean_absolute_difference_in_changes_between_members_as_percent_of_their_mean_size": 6.2}, "RPBE against HSE06": {"on_each_member's_sign": {"agree": 3, "disagree": 0, "too_close_to_tell": 1}, "on_each_pair's_order": {"agree": 5, "disagree": 0, "too_close_to_tell": 1}, "mean_difference": -0.122, "mean_absolute_difference_as_percent_of_the_mean_size": 13.4, "mean_absolute_difference_in_changes_between_members_as_percent_of_their_mean_size": 14.8}}}, {"quantity": "the top's height over the separated reactants, with the site neutral, any molecule in the gas and any carrier at the band edge of Si, in eV", "methods_and_checks": ["Plane-wave PAW DFT, with waves that fade out about a cutoff of 510 eV and end at 561, the one k-point (¼, ¼, ¼) and 0.01 eV of Gaussian smearing. A learned potential proposed each route, and r²SCAN and HSE06 each relaxed its ends and its elastic band, unless a member's note says otherwise. The other hybrids are single points on HSE06's path, and the other functionals on r²SCAN's. Each member has its own lowest route, so the partner atoms can differ, as well as what the series changes. A route has a start and an end. Each is this route's own local minimum, with the reactants or the products side by side, and their lowest form can lie well under it. Against 10 measured activation energies of H₂'s reaction with dangling bonds and of the H's loss, with zero-point terms, HSE06 was 0.35 eV off on average (16% of their size). That missed our marks, but beat predicting no change between like cases. The others' mean misses were: HISS 0.36 eV (17%), r²SCAN 0.39 eV (18%). At the Si and Ge of a channel, its barriers counted from H₂ in the gas were on average 0.33 eV too low (21%), and its energies to free an H atom 0.48 eV too high (18%). Some of the measured barriers count from H₂ dissolved in the oxide, which could move that first error by 0.1 eV (6%) either way. Those are all in Si, SiGe, SiC or SiO₂, and no other material's, passivant's or step's energy was checked. On Al₂O₃ on Si(001): The disorder of so small a cell leaves a built-in field of about 0.7 V/nm in the film, in HSE06, which shifts its levels with depth."], "members": [{"member": "a dangling bond on Si, backed by three Si, at H108, 0.9 Å into the Si from interface 1, the upper (001) face of Si under Al₂O₃", "note": "In HSE06 Si97 doesn't end bare, but bonded to Al127 too.", "HSE06": 0.68, "HISS": 0.85, "r²SCAN": 0.68, "RPBE": 0.57}, {"member": "a dangling bond on Si, backed by three Si, at H126, 0.5 Å into the Si from interface 2, the lower (001) face of Si under Al₂O₃", "HSE06": 1.91, "HISS": 2.17, "r²SCAN": 1.83, "RPBE": 1.63}, {"member": "a dangling bond on Si, backed by two Si and one O, at H114, 0.6 Å into the Si from interface 1, the upper (001) face of Si under Al₂O₃", "note": "In r²SCAN another route's end, with the products placed otherwise, lies 0.84 eV under this one's, so the barrier from there is that much higher.", "HSE06": 1.97, "HISS": 2.19, "r²SCAN": 1.92, "RPBE": 1.77}, {"member": "a dangling bond on Si, backed by two Si and one O, at H120, 0.6 Å into the Si from interface 2, the lower (001) face of Si under Al₂O₃", "note": "The two paths differ in whether O227–Al253 changes, so some of the functionals' spread may come from that.", "HSE06": 2.14, "HISS": 2.41, "r²SCAN": 2.08, "RPBE": 1.84}], "agreement": {"margin": 0.05, "all methods": {"on_each_member's_sign": {"agree": 4, "disagree": 0}, "on_each_pair's_order": {"agree": 5, "disagree": 0, "too_close_to_tell": 1}}, "HISS against HSE06": {"on_each_member's_sign": {"agree": 4, "disagree": 0}, "on_each_pair's_order": {"agree": 5, "disagree": 0, "too_close_to_tell": 1}, "mean_difference": 0.23, "mean_absolute_difference_as_percent_of_the_mean_size": 13.7, "mean_absolute_difference_in_changes_between_members_as_percent_of_their_mean_size": 7.7}, "r²SCAN against HSE06": {"on_each_member's_sign": {"agree": 4, "disagree": 0}, "on_each_pair's_order": {"agree": 6, "disagree": 0}, "mean_difference": -0.0475, "mean_absolute_difference_as_percent_of_the_mean_size": 2.8, "mean_absolute_difference_in_changes_between_members_as_percent_of_their_mean_size": 5.6}, "RPBE against HSE06": {"on_each_member's_sign": {"agree": 4, "disagree": 0}, "on_each_pair's_order": {"agree": 6, "disagree": 0}, "mean_difference": -0.223, "mean_absolute_difference_as_percent_of_the_mean_size": 13.3, "mean_absolute_difference_in_changes_between_members_as_percent_of_their_mean_size": 14.6}}}]}